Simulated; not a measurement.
{"material": "amorphous Sn₇₆Si₂₄ oxide", "nominal_atomic_percent": {"O": 66.67, "Si": 8.0, "Sn": 25.33}, "how_its_cells_were_made": "The learned potential PET-MAD-S 1.6 cooled 6 melts of about 100 atoms (starting temperature 3500 to 4000 K) at 76 to 89 K/ps, with its pressure corrected to DFT's, to 45% of their starting temperature, and then to 300 K in a few ps. VASP, in r²SCAN+rVV10 without spin, then relaxed each glass's atoms and volume at 0 K. Springs kept the hot anions from pairing. So fast a quench leaves more disorder than a real glass has, and the composition may really crystallise or unmix.", "cell": "Number 4 of 6. One cell's values scatter about the glass's.", "atoms_in_the_cell": {"O": 68, "Si": 8, "Sn": 26}, "structure": {"method": "A learned potential's quench, last relaxed in r²SCAN+rVV10 by our DFT code.", "cubic_cell_side_angstrom": 11.154, "positions_angstrom": {"O": [[8.64, 5.04, 4.94], [2.56, 5.53, 5.06], [1.74, 3.04, 5.97], [3.88, 4.43, 7.13], [11.03, 6.03, 4.8], [2.21, 4.83, 0.66], [6.97, 8.81, 9.1], [9.72, 5.32, 2.55], [6.19, 9.08, 0.89], [4.38, 9.03, 9.77], [3.92, 9.5, 2.3], [0.65, 7.3, 1.78], [4.01, 1.56, 2.31], [4.85, 4.27, 0.8], [8.49, 0.99, 5.19], [7.82, 7.07, 6.84], [3.48, 2.22, 10.44], [2.89, 0.92, 7.41], [10.76, 6.22, 10.71], [3.23, 8.62, 5.34], [5.19, 10.43, 7.83], [0.61, 11.14, 6.49], [5.74, 6.85, 10.72], [8.5, 9.84, 6.1], [10.24, 11.03, 0.17], [5.46, 2.2, 8.32], [0.89, 1.62, 9.49], [5.03, 7.61, 7.69], [6.4, 4.81, 8.05], [3.41, 10.95, 4.56], [6.0, 9.19, 5.77], [0.99, 4.0, 2.82], [10.95, 3.79, 0.12], [10.5, 2.96, 4.43], [6.52, 3.17, 10.58], [9.38, 1.87, 2.24], [8.93, 2.69, 9.67], [5.6, 0.69, 10.37], [3.91, 6.71, 1.66], [2.81, 10.8, 9.97], [10.28, 2.11, 7.16], [9.95, 10.65, 8.64], [2.5, 8.0, 10.7], [1.73, 3.9, 8.73], [4.89, 6.27, 5.01], [3.89, 5.07, 9.66], [3.6, 4.6, 2.95], [5.52, 1.5, 5.77], [2.34, 6.33, 7.81], [9.03, 7.53, 4.02], [9.85, 5.01, 7.98], [8.29, 9.96, 2.25], [8.01, 0.05, 10.52], [7.95, 5.67, 10.12], [9.4, 8.76, 10.47], [6.51, 1.35, 1.69], [7.53, 3.34, 6.42], [8.08, 7.44, 1.34], [0.83, 9.44, 9.82], [1.12, 0.78, 3.58], [1.58, 10.19, 1.23], [6.11, 11.0, 3.96], [6.52, 8.29, 3.44], [1.32, 1.78, 0.99], [4.71, 3.6, 4.84], [6.97, 3.1, 3.55], [7.71, 0.65, 7.71], [2.55, 9.11, 7.87]], "Si": [[5.47, 8.92, 8.5], [2.58, 9.19, 9.51], [3.65, 5.15, 1.45], [9.61, 6.02, 4.01], [9.38, 10.36, 10.08], [2.96, 4.93, 8.35], [4.0, 5.01, 4.44], [7.31, 8.68, 2.04]], "Sn": [[8.29, 0.53, 1.35], [4.19, 0.76, 8.95], [5.85, 4.98, 10.01], [1.05, 1.95, 7.44], [8.54, 2.92, 4.67], [6.78, 11.12, 6.04], [2.63, 11.14, 2.62], [0.88, 4.37, 4.86], [3.62, 6.99, 6.45], [5.09, 2.2, 0.54], [7.63, 7.63, 10.57], [1.7, 3.18, 10.64], [9.63, 4.54, 9.88], [8.15, 5.18, 7.03], [0.11, 2.16, 2.67], [0.21, 5.38, 1.44], [1.01, 0.16, 10.86], [7.25, 1.7, 9.34], [5.5, 3.35, 6.72], [5.54, 1.78, 3.71], [0.36, 8.04, 0.0], [4.41, 8.2, 0.52], [9.64, 0.27, 6.82], [2.44, 10.36, 6.29], [4.83, 9.39, 4.1], [7.71, 8.19, 5.28]]}}, "density": {"method": "The volume that VASP's r²SCAN+rVV10 gave after the learned potential's quench.", "known_error": "It was 4% from the measured density (root mean square) in 45 oxide glasses and dense films.", "g_per_cm3": 5.26}, "thermal_conductivity": {"method": "Calculated by the harmonic theory of Allen and Feldman, in r²SCAN+rVV10 without spin, by our plane-wave PAW DFT code. That relaxed the cell's atoms again at its volume, to 0.003 eV/Å, and found its force constants by perturbation theory, at 500 eV and Γ. They were interpolated to 4×4×4 wavevectors, with the long-ranged forces of the Born charges. A mode's diffusivity sums its couplings to the others by the heat flux, and we gave that sum's delta function a Gaussian's standard deviation of 1.2 meV, which is four spacings of the lower half of the modes. The modes have Bose–Einstein statistics, and the structure is frozen at every temperature. Anharmonicity, the long free paths of sound waves, any electrons' heat and a film's interfaces are left out.", "known_error": "It usually reads low, and it failed its check on films. For about 55 bulk oxide glasses at room temperature, it gave a median 0.8 of the measured value, and 0.65 to 1.1 for eight in ten. About a quarter of those were measured as diffusivities, which we multiplied by our own heat capacities. For 19 oxide and nitride films the median was 0.8 too, but that range was 0.5 to 1.6, and it predicted the changes between one laboratory's films no better than assuming none. In–Zn and In–Ga–Zn oxides read 0.45 to 0.75, and no oxide of Hf or Zr could be checked. Other temperatures are nearly unchecked, and the cold values can be much lower still, as Si₃N₄'s was at 100 K.", "at_300_k_w_per_m_k": 0.588, "along_x_y_and_z_at_300_k_w_per_m_k": [0.585, 0.554, 0.625], "by_temperature_w_per_m_k": {"100 K": 0.333, "150 K": 0.434, "200 K": 0.504, "250 K": 0.553, "300 K": 0.588, "400 K": 0.632, "500 K": 0.657, "600 K": 0.672}}, "dielectric_response": {"method": "Perturbation theory in r²SCAN+rVV10 by our DFT code, on a shifted 2×2×2 mesh, with the ions' part from the harmonic modes at Γ. One soft mode can dominate that part in a cell.", "known_error": "These weren't themselves checked against measurements. In 356 oxide cells both constants were a median 2% above those of a method in VASP, whose static constant erred by about 25% against measured oxides. That one was 1.6 to 1.8 times too high for five of nine films with much La or Zr, and only 0.4 to 0.6 of the four highest measured constants, those of Nb₂O₅, SrTa₂O₆, LaLuO₃ and a bismuth borate.", "electronic_dielectric_constant": 3.6, "static_dielectric_constant": 11.6, "mean_born_charges_e": {"O": -1.91, "Si": 3.36, "Sn": 3.96}}, "run_times": ["r²SCAN+rVV10 relaxation, perturbation theory with a field and Allen–Feldman sums in our DFT code (102 atoms): 722 s on 16 vCPUs (AMD EPYC)."]}